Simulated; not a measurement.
{"material": "amorphous Si₀.₆Ba₀.₄O₁.₆ on GaN", "family": "amorphous insulators on GaN and silicon carbide", "design": {"channel": "GaN", "host": "Si", "guest": "Ba", "share": 0.4, "nitrogen": 0}, "what": "one periodic stack of amorphous Si₀.₆Ba₀.₄O₁.₆ and GaN(0001), with two interfaces", "formula": "Ba17Ga120H18N120O78Si26", "method": "Quenched from the melt with the learned potential PET-MAD, and partly relaxed in r²SCAN with the channel's inner planes held. The barriers use this stack's line-up, HSE06 edges for the channel, and dielectric-dependent PBE0 edges for the vibrating glass. The channel is two mirrored halves, whose backs are capped with hydrogen and face each other across a gap.", "check_against_measurements": {"summary": "Barriers for holes were compared with 18 photoemission values from three groups, mostly of simple oxides on GaN. A change of insulator within one group's values was 0.63 eV off, against 1.03 eV for predicting no change, but among the metal oxides alone it was hardly better than predicting no change. Barriers for electrons failed the same check (1.6 eV off, no better than no change), and oxynitrides, the interface's own dipole and the other properties are unchecked.", "properties": {"barrier for holes": {"bar": "missed, with an error in a change of 0.63 eV, where 0.5 was allowed and predicting no change gives 1.03", "least_change_taken_as_resolved": "0.65 eV"}}, "failed": {"barrier for electrons": "an error in a change of 1.63 eV, against a bar of 0.50 and 1.60 for predicting no change"}}, "known_limit": "Against 12 measured cases on GaN and SiC, ten of this method's conduction edges were within about 0.8 eV, as often high as low. MgO's was about 3 eV too low, and that of an oxide of Al and Ti 1.5 eV too high. So a change in the barrier for electrons between insulators was no better than predicting none.", "caveats": ["By our own rule, a cell is partly crystallised if its cations' strongest Bragg peak is over half a perfect crystal's. Glassy ones have 0.15 to 0.4 of it, and some lie between.", "The hybrid's gaps of these glasses can miss those of real films by about 2 eV either way. Silica's is 9.9 eV against a measured 8.9 (Afanas'ev and Stesmans, 2000), and MgO's barriers on GaN are 2.3 eV for holes and 0.1 for electrons, against a measured 1.2 and 2.8 (Supardan and colleagues, 2019)."], "against_photoemission": "This very pair wasn't compared. In the check's SiO₂ on GaN, the barrier for holes is within 0.1 eV of the median of 2 series of measurements (whose values span 1.2 eV). This design may miss by another amount.", "quench_ps": 13.8, "partly_crystallised": false, "strongest_bragg_peak_of_the_cations": 0.148, "barriers_ev": {"electrons": 2.304, "holes": 1.846}, "r2scan_gap_at_one_k_point_ev": 2.289, "largest_force_left_ev_angstrom": 0.141, "structure_from_learned_potential": {"lattice_angstrom": [[9.567, 5.524, 0.0], [-9.567, 5.524, 0.0], [0.0, 0.0, 49.39]], "sites_fractional": [["Ga", 0.9968, 0.5136, 0.567], ["Ga", 0.148, 0.8151, 0.5648], ["Ga", 0.9939, 0.9991, 0.5668], ["Ga", 0.1588, 0.3304, 0.5681], ["Ga", 0.3354, 0.659, 0.5691], ["Ga", 0.3245, 0.1702, 0.5687], ["Ga", 0.5116, 0.5042, 0.5703], ["Ga", 0.6683, 0.8367, 0.5665], ["Ga", 0.4856, 0.9918, 0.5682], ["Ga", 0.6519, 0.3157, 0.571], ["Ga", 0.8446, 0.6644, 0.5678], ["Ga", 0.8305, 0.169, 0.567], ["N", 0.1737, 0.6638, 0.554], ["N", 0.3171, 0.9945, 0.5558], ["N", 0.1589, 0.1644, 0.5542], ["N", 0.3373, 0.4939, 0.5564], ["N", 0.4953, 0.8293, 0.5557], ["N", 0.4968, 0.3309, 0.5563], ["N", 0.6754, 0.6704, 0.5554], ["N", 0.8329, 0.0052, 0.5537], ["N", 0.6557, 0.1568, 0.5551], ["N", 0.8166, 0.4845, 0.5557], ["N", 0.9956, 0.835, 0.5529], ["N", 0.9982, 0.3431, 0.5554], ["Ga", 0.1683, 0.6658, 0.5147], ["Ga", 0.3313, 0.0002, 0.5159], ["Ga", 0.1659, 0.1662, 0.5153], ["Ga", 0.3344, 0.4988, 0.5164], ["Ga", 0.499, 0.8329, 0.5158], ["Ga", 0.5003, 0.3335, 0.5164], ["Ga", 0.6678, 0.6668, 0.5159], ["Ga", 0.8337, 0.001, 0.5149], ["Ga", 0.6652, 0.1659, 0.5159], ["Ga", 0.83, 0.497, 0.5158], ["Ga", 0.999, 0.8339, 0.5142], ["Ga", 0.0002, 0.3347, 0.5158], ["N", 0.0, 0.5, 0.5025], ["N", 0.1667, 0.8333, 0.5025], ["N", 0.0, 0.0, 0.5025], ["N", 0.1667, 0.3333, 0.5025], ["N", 0.3333, 0.6667, 0.5025], ["N", 0.3333, 0.1667, 0.5025], ["N", 0.5, 0.5, 0.5025], ["N", 0.6667, 0.8333, 0.5025], ["N", 0.5, 0.0, 0.5025], ["N", 0.6667, 0.3333, 0.5025], ["N", 0.8333, 0.6667, 0.5025], ["N", 0.8333, 0.1667, 0.5025], ["Ga", 0.0, 0.5, 0.4629], ["Ga", 0.1667, 0.8333, 0.4629], ["Ga", 0.0, 0.0, 0.4629], ["Ga", 0.1667, 0.3333, 0.4629], ["Ga", 0.3333, 0.6667, 0.4629], ["Ga", 0.3333, 0.1667, 0.4629], ["Ga", 0.5, 0.5, 0.4629], ["Ga", 0.6667, 0.8333, 0.4629], ["Ga", 0.5, 0.0, 0.4629], ["Ga", 0.6667, 0.3333, 0.4629], ["Ga", 0.8333, 0.6667, 0.4629], ["Ga", 0.8333, 0.1667, 0.4629], ["N", 0.1667, 0.6667, 0.45], ["N", 0.3333, 1.0, 0.45], ["N", 0.1667, 0.1667, 0.45], ["N", 0.3333, 0.5, 0.45], ["N", 0.5, 0.8333, 0.45], ["N", 0.5, 0.3333, 0.45], ["N", 0.6667, 0.6667, 0.45], ["N", 0.8333, 1.0, 0.45], ["N", 0.6667, 0.1667, 0.45], ["N", 0.8333, 0.5, 0.45], ["N", 0.0, 0.8333, 0.45], ["N", 1.0, 0.3333, 0.45], ["Ga", 0.1667, 0.6667, 0.4103], ["Ga", 0.3333, 1.0, 0.4103], ["Ga", 0.1667, 0.1667, 0.4103], ["Ga", 0.3333, 0.5, 0.4103], ["Ga", 0.5, 0.8333, 0.4103], ["Ga", 0.5, 0.3333, 0.4103], ["Ga", 0.6667, 0.6667, 0.4103], ["Ga", 0.8333, 1.0, 0.4103], ["Ga", 0.6667, 0.1667, 0.4103], ["Ga", 0.8333, 0.5, 0.4103], ["Ga", 0.0, 0.8333, 0.4103], ["Ga", 1.0, 0.3333, 0.4103], ["N", 0.0, 0.5, 0.3974], ["N", 0.1667, 0.8333, 0.3974], ["N", 0.0, 0.0, 0.3974], ["N", 0.1667, 0.3333, 0.3974], ["N", 0.3333, 0.6667, 0.3974], ["N", 0.3333, 0.1667, 0.3974], ["N", 0.5, 0.5, 0.3974], ["N", 0.6667, 0.8333, 0.3974], ["N", 0.5, 0.0, 0.3974], ["N", 0.6667, 0.3333, 0.3974], ["N", 0.8333, 0.6667, 0.3974], ["N", 0.8333, 0.1667, 0.3974], ["Ga", 0.0, 0.5, 0.3577], ["Ga", 0.1667, 0.8333, 0.3577], ["Ga", 0.0, 0.0, 0.3577], ["Ga", 0.1667, 0.3333, 0.3577], ["Ga", 0.3333, 0.6667, 0.3577], ["Ga", 0.3333, 0.1667, 0.3577], ["Ga", 0.5, 0.5, 0.3577], ["Ga", 0.6667, 0.8333, 0.3577], ["Ga", 0.5, 0.0, 0.3577], ["Ga", 0.6667, 0.3333, 0.3577], ["Ga", 0.8333, 0.6667, 0.3577], ["Ga", 0.8333, 0.1667, 0.3577], ["N", 0.1667, 0.6667, 0.3448], ["N", 0.3333, 1.0, 0.3448], ["N", 0.1667, 0.1667, 0.3448], ["N", 0.3333, 0.5, 0.3448], ["N", 0.5, 0.8333, 0.3448], ["N", 0.5, 0.3333, 0.3448], ["N", 0.6667, 0.6667, 0.3448], ["N", 0.8333, 1.0, 0.3448], ["N", 0.6667, 0.1667, 0.3448], ["N", 0.8333, 0.5, 0.3448], ["N", 0.0, 0.8333, 0.3448], ["N", 1.0, 0.3333, 0.3448], ["H", 0.3333, 1.0, 0.3241], ["H", 0.1667, 0.1667, 0.3241], ["H", 0.3333, 0.5, 0.3241], ["H", 0.5, 0.8333, 0.3241], ["H", 0.6667, 0.6667, 0.3241], ["H", 0.6667, 0.1667, 0.3241], ["H", 0.8333, 0.5, 0.3241], ["H", 0.0, 0.8333, 0.3241], ["H", 1.0, 0.3333, 0.3241], ["Ga", 0.9995, 0.4956, 0.999], ["Ga", 0.1691, 0.8399, 0.9995], ["Ga", 0.0021, 0.0027, 0.0003], ["Ga", 0.1674, 0.334, 0.0004], ["Ga", 0.3383, 0.6709, 0.9987], ["Ga", 0.337, 0.1707, 0.0011], ["Ga", 0.504, 0.502, 0.001], ["Ga", 0.6674, 0.8339, 0.0013], ["Ga", 0.5011, 0.0002, 0.0021], ["Ga", 0.6682, 0.3339, 0.0009], ["Ga", 0.8337, 0.665, 0.9989], ["Ga", 0.8356, 0.1673, 0.0009], ["N", 0.1677, 0.6688, 0.0104], ["N", 0.3349, 0.0022, 0.0136], ["N", 0.1686, 0.1689, 0.0135], ["N", 0.3356, 0.503, 0.012], ["N", 0.5002, 0.8329, 0.0144], ["N", 0.5014, 0.3342, 0.014], ["N", 0.6705, 0.6691, 0.0134], ["N", 0.8356, 0.0005, 0.0131], ["N", 0.6688, 0.1679, 0.0132], ["N", 0.8371, 0.5006, 0.0129], ["N", 0.9989, 0.8325, 0.0124], ["N", 0.0018, 0.3341, 0.0142], ["Ga", 0.1669, 0.6669, 0.0515], ["Ga", 0.3333, 0.0001, 0.0528], ["Ga", 0.1669, 0.1671, 0.0527], ["Ga", 0.3337, 0.5007, 0.0521], ["Ga", 0.4997, 0.8327, 0.0531], ["Ga", 0.5, 0.3332, 0.053], ["Ga", 0.6677, 0.6671, 0.0526], ["Ga", 0.8339, 0.0001, 0.0526], ["Ga", 0.6673, 0.1672, 0.0527], ["Ga", 0.8344, 0.5004, 0.0523], ["Ga", 0.9994, 0.8327, 0.0521], ["Ga", 0.0004, 0.3338, 0.0529], ["N", 0.0, 0.5, 0.0655], ["N", 0.1667, 0.8333, 0.0655], ["N", 0.0, 0.0, 0.0655], ["N", 0.1667, 0.3333, 0.0655], ["N", 0.3333, 0.6667, 0.0655], ["N", 0.3333, 0.1667, 0.0655], ["N", 0.5, 0.5, 0.0655], ["N", 0.6667, 0.8333, 0.0655], ["N", 0.5, 0.0, 0.0655], ["N", 0.6667, 0.3333, 0.0655], ["N", 0.8333, 0.6667, 0.0655], ["N", 0.8333, 0.1667, 0.0655], ["Ga", 0.0, 0.5, 0.1052], ["Ga", 0.1667, 0.8333, 0.1052], ["Ga", 0.0, 0.0, 0.1052], ["Ga", 0.1667, 0.3333, 0.1052], ["Ga", 0.3333, 0.6667, 0.1052], ["Ga", 0.3333, 0.1667, 0.1052], ["Ga", 0.5, 0.5, 0.1052], ["Ga", 0.6667, 0.8333, 0.1052], ["Ga", 0.5, 0.0, 0.1052], ["Ga", 0.6667, 0.3333, 0.1052], ["Ga", 0.8333, 0.6667, 0.1052], ["Ga", 0.8333, 0.1667, 0.1052], ["N", 0.1667, 0.6667, 0.1181], ["N", 0.3333, 1.0, 0.1181], ["N", 0.1667, 0.1667, 0.1181], ["N", 0.3333, 0.5, 0.1181], ["N", 0.5, 0.8333, 0.1181], ["N", 0.5, 0.3333, 0.1181], ["N", 0.6667, 0.6667, 0.1181], ["N", 0.8333, 1.0, 0.1181], ["N", 0.6667, 0.1667, 0.1181], ["N", 0.8333, 0.5, 0.1181], ["N", 0.0, 0.8333, 0.1181], ["N", 1.0, 0.3333, 0.1181], ["Ga", 0.1667, 0.6667, 0.1578], ["Ga", 0.3333, 1.0, 0.1578], ["Ga", 0.1667, 0.1667, 0.1578], ["Ga", 0.3333, 0.5, 0.1578], ["Ga", 0.5, 0.8333, 0.1578], ["Ga", 0.5, 0.3333, 0.1578], ["Ga", 0.6667, 0.6667, 0.1578], ["Ga", 0.8333, 1.0, 0.1578], ["Ga", 0.6667, 0.1667, 0.1578], ["Ga", 0.8333, 0.5, 0.1578], ["Ga", 0.0, 0.8333, 0.1578], ["Ga", 1.0, 0.3333, 0.1578], ["N", 0.0, 0.5, 0.1707], ["N", 0.1667, 0.8333, 0.1707], ["N", 0.0, 0.0, 0.1707], ["N", 0.1667, 0.3333, 0.1707], ["N", 0.3333, 0.6667, 0.1707], ["N", 0.3333, 0.1667, 0.1707], ["N", 0.5, 0.5, 0.1707], ["N", 0.6667, 0.8333, 0.1707], ["N", 0.5, 0.0, 0.1707], ["N", 0.6667, 0.3333, 0.1707], ["N", 0.8333, 0.6667, 0.1707], ["N", 0.8333, 0.1667, 0.1707], ["Ga", 0.0, 0.5, 0.2103], ["Ga", 0.1667, 0.8333, 0.2103], ["Ga", 0.0, 0.0, 0.2103], ["Ga", 0.1667, 0.3333, 0.2103], ["Ga", 0.3333, 0.6667, 0.2103], ["Ga", 0.3333, 0.1667, 0.2103], ["Ga", 0.5, 0.5, 0.2103], ["Ga", 0.6667, 0.8333, 0.2103], ["Ga", 0.5, 0.0, 0.2103], ["Ga", 0.6667, 0.3333, 0.2103], ["Ga", 0.8333, 0.6667, 0.2103], ["Ga", 0.8333, 0.1667, 0.2103], ["N", 0.1667, 0.6667, 0.2233], ["N", 0.3333, 1.0, 0.2233], ["N", 0.1667, 0.1667, 0.2233], ["N", 0.3333, 0.5, 0.2233], ["N", 0.5, 0.8333, 0.2233], ["N", 0.5, 0.3333, 0.2233], ["N", 0.6667, 0.6667, 0.2233], ["N", 0.8333, 1.0, 0.2233], ["N", 0.6667, 0.1667, 0.2233], ["N", 0.8333, 0.5, 0.2233], ["N", 0.0, 0.8333, 0.2233], ["N", 1.0, 0.3333, 0.2233], ["H", 0.3333, 1.0, 0.244], ["H", 0.1667, 0.1667, 0.244], ["H", 0.3333, 0.5, 0.244], ["H", 0.5, 0.8333, 0.244], ["H", 0.6667, 0.6667, 0.244], ["H", 0.6667, 0.1667, 0.244], ["H", 0.8333, 0.5, 0.244], ["H", 0.0, 0.8333, 0.244], ["H", 1.0, 0.3333, 0.244], ["O", 0.1707, 0.1622, 0.6497], ["Si", 0.8211, 0.8993, 0.6204], ["O", 0.8795, 0.4221, 0.7792], ["O", 0.1725, 0.8803, 0.9623], ["O", 0.3267, 0.492, 0.7607], ["O", 0.9879, 0.077, 0.7876], ["O", 0.044, 0.826, 0.889], ["O", 0.2552, 0.7418, 0.7029], ["O", 0.3587, 0.5326, 0.8334], ["O", 0.4334, 0.9948, 0.6036], ["O", 0.8033, 0.8272, 0.8083], ["O", 0.7577, 0.1402, 0.8634], ["O", 0.9126, 0.0475, 0.838], ["Ba", 0.0468, 0.3905, 0.8713], ["O", 0.9115, 0.9741, 0.7073], ["Si", 0.222, 0.9685, 0.8022], ["O", 0.6205, 0.8529, 0.7131], ["O", 0.6872, 0.8679, 0.6025], ["Si", 0.473, 0.5081, 0.8475], ["O", 0.8404, 0.1976, 0.6027], ["O", 0.6399, 0.4694, 0.92], ["Si", 0.0024, 0.3205, 0.9513], ["O", 0.7375, 0.2825, 0.8218], ["O", 0.5468, 0.8867, 0.9207], ["Si", 0.8072, 0.1461, 0.6333], ["Si", 0.7515, 0.9928, 0.851], ["Ba", 0.4205, 0.2972, 0.6784], ["Si", 0.8874, 0.5691, 0.771], ["O", 0.9652, 0.9479, 0.6033], ["O", 0.8086, 0.6285, 0.962], ["O", 0.785, 0.7528, 0.6355], ["Ba", 0.8378, 0.9962, 0.9239], ["Ba", 0.5728, 0.3201, 0.789], ["O", 0.5324, 0.179, 0.8572], ["Ba", 0.2163, 0.3303, 0.8], ["O", 0.516, 0.6651, 0.6442], ["O", 0.4205, 0.3369, 0.8452], ["Si", 0.3509, 0.5816, 0.6345], ["O", 0.2718, 0.3653, 0.7116], ["Ba", 0.1791, 0.9395, 0.6311], ["O", 0.0046, 0.2476, 0.7485], ["Si", 0.7058, 0.2509, 0.8546], ["O", 0.0014, 0.4631, 0.9617], ["Ba", 0.3601, 0.464, 0.9237], ["O", 0.2621, 0.0868, 0.8693], ["O", 0.3562, 0.2724, 0.7558], ["Si", 0.77, 0.8925, 0.7239], ["Si", 0.8994, 0.1195, 0.7661], ["O", 0.3186, 0.1564, 0.9636], ["Si", 0.333, 0.1103, 0.7491], ["O", 0.7485, 0.5132, 0.751], ["Si", 0.1956, 0.9596, 0.8928], ["Si", 0.5326, 0.1223, 0.6244], ["O", 0.7729, 0.7461, 0.733], ["Si", 0.7212, 0.6628, 0.8039], ["O", 0.2391, 0.5761, 0.8975], ["O", 0.0439, 0.4929, 0.6889], ["O", 0.6214, 0.6192, 0.7771], ["O", 0.1853, 0.0487, 0.9196], ["Ba", 0.06, 0.8417, 0.7139], ["O", 0.207, 0.0117, 0.771], ["O", 0.864, 0.1831, 0.9641], ["O", 0.3098, 0.2042, 0.6052], ["Si", 0.1614, 0.6437, 0.6781], ["Ba", 0.7815, 0.6308, 0.8811], ["O", 0.0237, 0.6757, 0.7561], ["Ba", 0.139, 0.6811, 0.9279], ["O", 0.5837, 0.5421, 0.605], ["O", 0.3411, 0.1222, 0.8173], ["O", 0.3165, 0.4196, 0.6374], ["O", 0.6241, 0.272, 0.6083], ["O", 0.2889, 0.0726, 0.7184], ["Ba", 0.1322, 0.5219, 0.7381], ["O", 0.9959, 0.2906, 0.9194], ["O", 0.5279, 0.4977, 0.7292], ["Si", 0.6264, 0.6096, 0.6352], ["O", 0.5047, 0.9843, 0.9651], ["Ba", 0.498, 0.8812, 0.6762], ["O", 0.5143, 0.5625, 0.8776], ["O", 0.6373, 0.5046, 0.656], ["O", 0.7369, 0.8958, 0.8762], ["O", 0.3716, 0.7053, 0.9609], ["Si", 0.2229, 0.2613, 0.6233], ["Ba", 0.5263, 0.1502, 0.9251], ["Si", 0.6637, 0.4901, 0.9519], ["O", 0.7906, 0.3899, 0.8716], ["O", 0.2724, 0.6269, 0.657], ["O", 0.1193, 0.2826, 0.6037], ["Ba", 0.4362, 0.7829, 0.8727], ["O", 0.6244, 0.9287, 0.83], ["Ba", 0.8619, 0.4879, 0.6444], ["O", 0.0897, 0.7228, 0.6626], ["Si", 0.5158, 0.8522, 0.9521], ["O", 0.0756, 0.942, 0.8175], ["O", 0.5294, 0.5002, 0.9644], ["Si", 0.6652, 0.5991, 0.746], ["Si", 0.3601, 0.4069, 0.7386], ["O", 0.6375, 0.0718, 0.6376], ["O", 0.8441, 0.0224, 0.6417], ["O", 0.2782, 0.8641, 0.8055], ["Si", 0.3872, 0.1766, 0.8485], ["O", 0.0121, 0.3597, 0.8172], ["O", 0.9974, 0.665, 0.5918], ["Si", 0.9479, 0.9725, 0.8133], ["O", 0.7813, 0.9728, 0.7533], ["O", 0.8347, 0.6116, 0.799], ["Ba", 0.5139, 0.9061, 0.7835], ["O", 0.8785, 0.2707, 0.6542], ["Si", 0.87, 0.3094, 0.802], ["Ba", 0.0285, 0.2234, 0.6873], ["O", 0.0297, 0.0127, 0.9629], ["O", 0.6525, 0.8487, 0.9645], ["O", 0.4716, 0.1125, 0.7602], ["O", 0.3165, 0.9237, 0.8995], ["O", 0.1505, 0.3385, 0.9633], ["O", 0.6557, 0.3464, 0.964], ["O", 0.436, 0.1112, 0.6497], ["Si", 0.1745, 0.0233, 0.9523], ["O", 0.626, 0.575, 0.8295], ["O", 0.8029, 0.1607, 0.7857], ["O", 0.3219, 0.6277, 0.6057]]}, "structure_after_r2scan": {"lattice_angstrom": [[9.567, 5.524, 0.0], [-9.567, 5.524, 0.0], [0.0, 0.0, 49.39]], "sites_fractional": [["Ga", 0.9977, 0.5133, 0.5671], ["Ga", 0.149, 0.8149, 0.5654], ["Ga", 0.9946, 0.9991, 0.5667], ["Ga", 0.1598, 0.3302, 0.568], ["Ga", 0.3358, 0.6593, 0.5692], ["Ga", 0.3258, 0.171, 0.5685], ["Ga", 0.5136, 0.5056, 0.5702], ["Ga", 0.6692, 0.8376, 0.5667], ["Ga", 0.4903, 0.9941, 0.5685], ["Ga", 0.6545, 0.3184, 0.5706], ["Ga", 0.8443, 0.6646, 0.5679], ["Ga", 0.8313, 0.1693, 0.5662], ["N", 0.174, 0.6638, 0.5541], ["N", 0.3198, 0.995, 0.5566], ["N", 0.1598, 0.1645, 0.5541], ["N", 0.3382, 0.4946, 0.5566], ["N", 0.4961, 0.8298, 0.5558], ["N", 0.4982, 0.3323, 0.5561], ["N", 0.6763, 0.6718, 0.5553], ["N", 0.8338, 0.005, 0.5535], ["N", 0.6573, 0.1589, 0.5548], ["N", 0.819, 0.4867, 0.5554], ["N", 0.9967, 0.8345, 0.5531], ["N", 0.9997, 0.3433, 0.5553], ["Ga", 0.1684, 0.666, 0.5148], ["Ga", 0.3315, 0.0, 0.5162], ["Ga", 0.1659, 0.1662, 0.5153], ["Ga", 0.3346, 0.499, 0.5165], ["Ga", 0.4991, 0.833, 0.516], ["Ga", 0.5004, 0.3338, 0.5164], ["Ga", 0.6681, 0.6672, 0.5159], ["Ga", 0.8337, 0.0007, 0.5149], ["Ga", 0.6651, 0.1661, 0.5157], ["Ga", 0.8303, 0.4974, 0.5156], ["Ga", 0.9991, 0.8338, 0.5144], ["Ga", 0.0005, 0.335, 0.5157], ["N", 0.0, 0.5, 0.5025], ["N", 0.1667, 0.8333, 0.5025], ["N", 0.0, 0.0, 0.5025], ["N", 0.1667, 0.3333, 0.5025], ["N", 0.3333, 0.6667, 0.5025], ["N", 0.3333, 0.1667, 0.5025], ["N", 0.5, 0.5, 0.5025], ["N", 0.6667, 0.8333, 0.5025], ["N", 0.5, 0.0, 0.5025], ["N", 0.6667, 0.3333, 0.5025], ["N", 0.8333, 0.6667, 0.5025], ["N", 0.8333, 0.1667, 0.5025], ["Ga", 0.0, 0.5, 0.4629], ["Ga", 0.1667, 0.8333, 0.4629], ["Ga", 0.0, 0.0, 0.4629], ["Ga", 0.1667, 0.3333, 0.4629], ["Ga", 0.3333, 0.6667, 0.4629], ["Ga", 0.3333, 0.1667, 0.4629], ["Ga", 0.5, 0.5, 0.4629], ["Ga", 0.6667, 0.8333, 0.4629], ["Ga", 0.5, 0.0, 0.4629], ["Ga", 0.6667, 0.3333, 0.4629], ["Ga", 0.8333, 0.6667, 0.4629], ["Ga", 0.8333, 0.1667, 0.4629], ["N", 0.1667, 0.6667, 0.45], ["N", 0.3333, 1.0, 0.45], ["N", 0.1667, 0.1667, 0.45], ["N", 0.3333, 0.5, 0.45], ["N", 0.5, 0.8333, 0.45], ["N", 0.5, 0.3333, 0.45], ["N", 0.6667, 0.6667, 0.45], ["N", 0.8333, 1.0, 0.45], ["N", 0.6667, 0.1667, 0.45], ["N", 0.8333, 0.5, 0.45], ["N", 0.0, 0.8333, 0.45], ["N", 1.0, 0.3333, 0.45], ["Ga", 0.1667, 0.6667, 0.4103], ["Ga", 0.3333, 1.0, 0.4103], ["Ga", 0.1667, 0.1667, 0.4103], ["Ga", 0.3333, 0.5, 0.4103], ["Ga", 0.5, 0.8333, 0.4103], ["Ga", 0.5, 0.3333, 0.4103], ["Ga", 0.6667, 0.6667, 0.4103], ["Ga", 0.8333, 1.0, 0.4103], ["Ga", 0.6667, 0.1667, 0.4103], ["Ga", 0.8333, 0.5, 0.4103], ["Ga", 0.0, 0.8333, 0.4103], ["Ga", 1.0, 0.3333, 0.4103], ["N", 0.0, 0.5, 0.3974], ["N", 0.1667, 0.8333, 0.3974], ["N", 0.0, 0.0, 0.3974], ["N", 0.1667, 0.3333, 0.3974], ["N", 0.3333, 0.6667, 0.3974], ["N", 0.3333, 0.1667, 0.3974], ["N", 0.5, 0.5, 0.3974], ["N", 0.6667, 0.8333, 0.3974], ["N", 0.5, 0.0, 0.3974], ["N", 0.6667, 0.3333, 0.3974], ["N", 0.8333, 0.6667, 0.3974], ["N", 0.8333, 0.1667, 0.3974], ["Ga", 0.0, 0.5, 0.3577], ["Ga", 0.1667, 0.8333, 0.3577], ["Ga", 0.0, 0.0, 0.3577], ["Ga", 0.1667, 0.3333, 0.3577], ["Ga", 0.3333, 0.6667, 0.3577], ["Ga", 0.3333, 0.1667, 0.3577], ["Ga", 0.5, 0.5, 0.3577], ["Ga", 0.6667, 0.8333, 0.3577], ["Ga", 0.5, 0.0, 0.3577], ["Ga", 0.6667, 0.3333, 0.3577], ["Ga", 0.8333, 0.6667, 0.3577], ["Ga", 0.8333, 0.1667, 0.3577], ["N", 0.1667, 0.6667, 0.3448], ["N", 0.3333, 1.0, 0.3448], ["N", 0.1667, 0.1667, 0.3448], ["N", 0.3333, 0.5, 0.3448], ["N", 0.5, 0.8333, 0.3448], ["N", 0.5, 0.3333, 0.3448], ["N", 0.6667, 0.6667, 0.3448], ["N", 0.8333, 1.0, 0.3448], ["N", 0.6667, 0.1667, 0.3448], ["N", 0.8333, 0.5, 0.3448], ["N", 0.0, 0.8333, 0.3448], ["N", 1.0, 0.3333, 0.3448], ["H", 0.3333, 1.0, 0.3241], ["H", 0.1667, 0.1667, 0.3241], ["H", 0.3333, 0.5, 0.3241], ["H", 0.5, 0.8333, 0.3241], ["H", 0.6667, 0.6667, 0.3241], ["H", 0.6667, 0.1667, 0.3241], ["H", 0.8333, 0.5, 0.3241], ["H", 0.0, 0.8333, 0.3241], ["H", 1.0, 0.3333, 0.3241], ["Ga", 0.0005, 0.4967, 0.9993], ["Ga", 0.169, 0.8395, 0.9995], ["Ga", 0.0029, 0.0032, 0.0009], ["Ga", 0.1685, 0.335, 0.0004], ["Ga", 0.3398, 0.672, 0.9985], ["Ga", 0.3371, 0.1705, 0.0006], ["Ga", 0.5046, 0.5026, 0.0009], ["Ga", 0.669, 0.8348, 0.0015], ["Ga", 0.5019, 0.0009, 0.0021], ["Ga", 0.6692, 0.3355, 0.0007], ["Ga", 0.8344, 0.6661, 0.9991], ["Ga", 0.837, 0.1689, 0.0006], ["N", 0.1693, 0.6697, 0.0105], ["N", 0.3354, 0.0025, 0.0135], ["N", 0.1701, 0.1701, 0.0135], ["N", 0.3367, 0.5041, 0.012], ["N", 0.5013, 0.8337, 0.0143], ["N", 0.5016, 0.3343, 0.0137], ["N", 0.6709, 0.6695, 0.0135], ["N", 0.8366, 0.0022, 0.0132], ["N", 0.6701, 0.1693, 0.0129], ["N", 0.8379, 0.5016, 0.0129], ["N", 0.9996, 0.8329, 0.0126], ["N", 0.003, 0.335, 0.0141], ["Ga", 0.1671, 0.667, 0.0515], ["Ga", 0.3333, 0.0003, 0.0527], ["Ga", 0.1672, 0.1675, 0.0527], ["Ga", 0.3338, 0.5008, 0.0521], ["Ga", 0.4997, 0.8328, 0.0531], ["Ga", 0.4999, 0.3331, 0.0528], ["Ga", 0.6677, 0.6671, 0.0527], ["Ga", 0.834, 0.0005, 0.0527], ["Ga", 0.6675, 0.1674, 0.0526], ["Ga", 0.8343, 0.5005, 0.0523], ["Ga", 0.9993, 0.8326, 0.0523], ["Ga", 0.0004, 0.3337, 0.0529], ["N", 0.0, 0.5, 0.0655], ["N", 0.1667, 0.8333, 0.0655], ["N", 0.0, 0.0, 0.0655], ["N", 0.1667, 0.3333, 0.0655], ["N", 0.3333, 0.6667, 0.0655], ["N", 0.3333, 0.1667, 0.0655], ["N", 0.5, 0.5, 0.0655], ["N", 0.6667, 0.8333, 0.0655], ["N", 0.5, 0.0, 0.0655], ["N", 0.6667, 0.3333, 0.0655], ["N", 0.8333, 0.6667, 0.0655], ["N", 0.8333, 0.1667, 0.0655], ["Ga", 0.0, 0.5, 0.1052], ["Ga", 0.1667, 0.8333, 0.1052], ["Ga", 0.0, 0.0, 0.1052], ["Ga", 0.1667, 0.3333, 0.1052], ["Ga", 0.3333, 0.6667, 0.1052], ["Ga", 0.3333, 0.1667, 0.1052], ["Ga", 0.5, 0.5, 0.1052], ["Ga", 0.6667, 0.8333, 0.1052], ["Ga", 0.5, 0.0, 0.1052], ["Ga", 0.6667, 0.3333, 0.1052], ["Ga", 0.8333, 0.6667, 0.1052], ["Ga", 0.8333, 0.1667, 0.1052], ["N", 0.1667, 0.6667, 0.1181], ["N", 0.3333, 1.0, 0.1181], ["N", 0.1667, 0.1667, 0.1181], ["N", 0.3333, 0.5, 0.1181], ["N", 0.5, 0.8333, 0.1181], ["N", 0.5, 0.3333, 0.1181], ["N", 0.6667, 0.6667, 0.1181], ["N", 0.8333, 1.0, 0.1181], ["N", 0.6667, 0.1667, 0.1181], ["N", 0.8333, 0.5, 0.1181], ["N", 0.0, 0.8333, 0.1181], ["N", 1.0, 0.3333, 0.1181], ["Ga", 0.1667, 0.6667, 0.1578], ["Ga", 0.3333, 1.0, 0.1578], ["Ga", 0.1667, 0.1667, 0.1578], ["Ga", 0.3333, 0.5, 0.1578], ["Ga", 0.5, 0.8333, 0.1578], ["Ga", 0.5, 0.3333, 0.1578], ["Ga", 0.6667, 0.6667, 0.1578], ["Ga", 0.8333, 1.0, 0.1578], ["Ga", 0.6667, 0.1667, 0.1578], ["Ga", 0.8333, 0.5, 0.1578], ["Ga", 0.0, 0.8333, 0.1578], ["Ga", 1.0, 0.3333, 0.1578], ["N", 0.0, 0.5, 0.1707], ["N", 0.1667, 0.8333, 0.1707], ["N", 0.0, 0.0, 0.1707], ["N", 0.1667, 0.3333, 0.1707], ["N", 0.3333, 0.6667, 0.1707], ["N", 0.3333, 0.1667, 0.1707], ["N", 0.5, 0.5, 0.1707], ["N", 0.6667, 0.8333, 0.1707], ["N", 0.5, 0.0, 0.1707], ["N", 0.6667, 0.3333, 0.1707], ["N", 0.8333, 0.6667, 0.1707], ["N", 0.8333, 0.1667, 0.1707], ["Ga", 0.0, 0.5, 0.2103], ["Ga", 0.1667, 0.8333, 0.2103], ["Ga", 0.0, 0.0, 0.2103], ["Ga", 0.1667, 0.3333, 0.2103], ["Ga", 0.3333, 0.6667, 0.2103], ["Ga", 0.3333, 0.1667, 0.2103], ["Ga", 0.5, 0.5, 0.2103], ["Ga", 0.6667, 0.8333, 0.2103], ["Ga", 0.5, 0.0, 0.2103], ["Ga", 0.6667, 0.3333, 0.2103], ["Ga", 0.8333, 0.6667, 0.2103], ["Ga", 0.8333, 0.1667, 0.2103], ["N", 0.1667, 0.6667, 0.2233], ["N", 0.3333, 1.0, 0.2233], ["N", 0.1667, 0.1667, 0.2233], ["N", 0.3333, 0.5, 0.2233], ["N", 0.5, 0.8333, 0.2233], ["N", 0.5, 0.3333, 0.2233], ["N", 0.6667, 0.6667, 0.2233], ["N", 0.8333, 1.0, 0.2233], ["N", 0.6667, 0.1667, 0.2233], ["N", 0.8333, 0.5, 0.2233], ["N", 0.0, 0.8333, 0.2233], ["N", 1.0, 0.3333, 0.2233], ["H", 0.3333, 1.0, 0.244], ["H", 0.1667, 0.1667, 0.244], ["H", 0.3333, 0.5, 0.244], ["H", 0.5, 0.8333, 0.244], ["H", 0.6667, 0.6667, 0.244], ["H", 0.6667, 0.1667, 0.244], ["H", 0.8333, 0.5, 0.244], ["H", 0.0, 0.8333, 0.244], ["H", 1.0, 0.3333, 0.244], ["O", 0.1746, 0.1648, 0.6497], ["Si", 0.8238, 0.9058, 0.6205], ["O", 0.8659, 0.4133, 0.7793], ["O", 0.1678, 0.8748, 0.9623], ["O", 0.3357, 0.4994, 0.7618], ["O", 0.9695, 0.0477, 0.7861], ["O", 0.0531, 0.8181, 0.8873], ["O", 0.2704, 0.742, 0.7041], ["O", 0.3226, 0.4628, 0.8374], ["O", 0.4542, 0.001, 0.6047], ["O", 0.8164, 0.8197, 0.8168], ["O", 0.7757, 0.1456, 0.865], ["O", 0.929, 0.0623, 0.838], ["Ba", 0.0656, 0.3935, 0.8691], ["O", 0.9597, 0.9939, 0.7088], ["Si", 0.2427, 0.9932, 0.8044], ["O", 0.6759, 0.8792, 0.7011], ["O", 0.6892, 0.8725, 0.6027], ["Si", 0.4676, 0.4947, 0.8499], ["O", 0.8354, 0.1934, 0.6017], ["O", 0.6427, 0.4767, 0.9197], ["Si", 0.0058, 0.3255, 0.9511], ["O", 0.7343, 0.2654, 0.8218], ["O", 0.5565, 0.8918, 0.9209], ["Si", 0.8218, 0.1607, 0.6331], ["Si", 0.7689, 0.9995, 0.8523], ["Ba", 0.4295, 0.3045, 0.6781], ["Si", 0.8869, 0.5678, 0.7727], ["O", 0.9671, 0.952, 0.6033], ["O", 0.8089, 0.6327, 0.9621], ["O", 0.7875, 0.7596, 0.6358], ["Ba", 0.8471, 0.002, 0.9248], ["Ba", 0.5804, 0.3364, 0.7925], ["O", 0.5396, 0.1587, 0.8593], ["Ba", 0.2053, 0.3092, 0.7966], ["O", 0.5177, 0.6659, 0.6439], ["O", 0.4673, 0.3455, 0.8556], ["Si", 0.3521, 0.5809, 0.6345], ["O", 0.2857, 0.378, 0.7122], ["Ba", 0.1831, 0.9434, 0.6319], ["O", 0.0207, 0.2498, 0.7515], ["Si", 0.7138, 0.2465, 0.8553], ["O", 0.0032, 0.4663, 0.962], ["Ba", 0.3656, 0.4808, 0.9238], ["O", 0.2706, 0.0858, 0.871], ["O", 0.3849, 0.2938, 0.7551], ["Si", 0.8032, 0.9091, 0.7195], ["Si", 0.9004, 0.1132, 0.7651], ["O", 0.3175, 0.1512, 0.963], ["Si", 0.3577, 0.1299, 0.7504], ["O", 0.7545, 0.5259, 0.7516], ["Si", 0.198, 0.956, 0.8938], ["Si", 0.5436, 0.1344, 0.6249], ["O", 0.7936, 0.7607, 0.7309], ["Si", 0.7222, 0.6661, 0.8055], ["O", 0.2465, 0.5876, 0.8961], ["O", 0.0487, 0.4988, 0.6912], ["O", 0.6487, 0.6588, 0.7765], ["O", 0.1686, 0.0367, 0.9196], ["Ba", 0.0862, 0.85, 0.7166], ["O", 0.2314, 0.0417, 0.7734], ["O", 0.867, 0.1872, 0.9637], ["O", 0.3102, 0.2029, 0.6049], ["Si", 0.1704, 0.6458, 0.6796], ["Ba", 0.7834, 0.6341, 0.8803], ["O", 0.0306, 0.676, 0.7602], ["Ba", 0.1334, 0.6763, 0.9271], ["O", 0.591, 0.5486, 0.6047], ["O", 0.3557, 0.1463, 0.8205], ["O", 0.3219, 0.4203, 0.6367], ["O", 0.6296, 0.2816, 0.608], ["O", 0.313, 0.0827, 0.7201], ["Ba", 0.1367, 0.5232, 0.7399], ["O", 0.0026, 0.3018, 0.9191], ["O", 0.5423, 0.5278, 0.7293], ["Si", 0.6312, 0.6142, 0.6351], ["O", 0.5079, 0.9854, 0.9651], ["Ba", 0.5058, 0.8825, 0.6729], ["O", 0.5208, 0.588, 0.8763], ["O", 0.6444, 0.5096, 0.6556], ["O", 0.7595, 0.9023, 0.8769], ["O", 0.3762, 0.7067, 0.9606], ["Si", 0.2253, 0.2619, 0.623], ["Ba", 0.5352, 0.1541, 0.9259], ["Si", 0.665, 0.4944, 0.9517], ["O", 0.7949, 0.3926, 0.8699], ["O", 0.2721, 0.6202, 0.6577], ["O", 0.1212, 0.2835, 0.6036], ["Ba", 0.4476, 0.7988, 0.8743], ["O", 0.6408, 0.9352, 0.8314], ["Ba", 0.8762, 0.5017, 0.644], ["O", 0.1034, 0.7303, 0.6644], ["Si", 0.5208, 0.8545, 0.9522], ["O", 0.0932, 0.9598, 0.8185], ["O", 0.5294, 0.5015, 0.9642], ["Si", 0.6827, 0.6219, 0.7459], ["Si", 0.3772, 0.4249, 0.7388], ["O", 0.6571, 0.1046, 0.6412], ["O", 0.8479, 0.0301, 0.6417], ["O", 0.3008, 0.8907, 0.8078], ["Si", 0.4046, 0.1793, 0.8525], ["O", 0.0128, 0.357, 0.8151], ["O", 0.9982, 0.664, 0.5925], ["Si", 0.9549, 0.9726, 0.815], ["O", 0.7837, 0.983, 0.7478], ["O", 0.8265, 0.6025, 0.8007], ["Ba", 0.5308, 0.9299, 0.7859], ["O", 0.9143, 0.294, 0.6511], ["Si", 0.8669, 0.3015, 0.8012], ["Ba", 0.0434, 0.2355, 0.6868], ["O", 0.0294, 0.0127, 0.9636], ["O", 0.6564, 0.85, 0.9647], ["O", 0.4927, 0.1298, 0.7628], ["O", 0.3209, 0.927, 0.9027], ["O", 0.1534, 0.3425, 0.9632], ["O", 0.6585, 0.3509, 0.9637], ["O", 0.4385, 0.1174, 0.6491], ["Si", 0.171, 0.0184, 0.9524], ["O", 0.6025, 0.5653, 0.8267], ["O", 0.8033, 0.1538, 0.7845], ["O", 0.3217, 0.6302, 0.6061]]}, "definitions": "The barrier for holes is the channel's valence edge less the insulator's, and that for electrons is the insulator's conduction edge less the channel's. By our own rule, the glass's valence edge passes over one filled level for every 20 anions, which in oxides usually puts it 0.2 to 0.7 eV under the highest, and with nitrogen can put it further. Its conduction edge passes over up to as many empty levels that are spread over fewer than ten atoms.", "run_times": ["r²SCAN and HSE06 on the channel's crystal (4 atoms): 11 s on 16 vCPUs (Intel Xeon).", "melt, quench and vibrations of the glass with PET-MAD, 6 runs (104 atoms): 977 to 2,021 s each on 4 vCPUs (AMD EPYC, Intel Xeon).", "r²SCAN relaxation of the glass in the DFT code, 6 runs (104 atoms): 149 to 1,485 s each on 16 vCPUs (AMD EPYC, Intel Xeon).", "levels of the glass in the DFT code, once with HSE06 and twice with dielectric-dependent PBE0, 6 runs (104 atoms): 160 to 282 s each on 16 vCPUs (AMD EPYC).", "melt and quench of the insulator on the channel with PET-MAD, 10 runs (289 atoms): 1,149 to 2,038 s each on 16 vCPUs (AMD EPYC).", "r²SCAN relaxation of the stack in the DFT code, 10 runs (379 atoms): 399 to 602 s each on 16 vCPUs (AMD EPYC)."]}